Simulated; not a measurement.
{"formula": "La6GeTe5", "space_group": "C2/m", "property": "orbital make-up of the electronic states", "method": {"name": "r²SCAN+rVV10, with Löwdin's projections of the states", "program": "our DFT code", "known_error": "In our tests on 61 crystals, our DFT code and VASP agreed within 0.05 eV on a centre and 1 point on a share nine times in ten, but another choice of orbitals often changes a share by 10 to 60% of itself, and typically moves a centre by 0.1 eV, or by 0.3 for an early metal's d and 0.7 for a metal's p."}, "notes": ["Our DFT code projects the states on free atoms' orbitals, made orthogonal by Löwdin's method, and our own script averages over energy, so counts and shares are approximate.", "A shell's centre is the mean energy of the middle 80% of its filled states, over all its element's atoms, and its marks are the means around their 10% and 90% points. Its count includes its share of the bonds, so a formally empty shell has one too.", "Energies are from the Fermi level, and states are counted down to −12 eV, or −17 for La 5d, Ge 4s, Ge 4p, Te 5s and Te 5p. A shell may have gaps between its marks, so its centre is a mean and needn't be a level. Weight in a distant band can pull a mark far out, and the centre too.", "Densities of states are of both spins, and are converged to about 5%, except beside narrow peaks and in dips. Those at the Fermi level are averaged over about 0.1 eV, so beside a steep edge they take in its tail.", "The rest of the states lies in shells that aren't named, such as most elements' outer s, or in no orbital, as between the atoms. Most metals' empty p shells aren't projected on, so their neighbours' counts and shares take in part of that weight.", "The d shell of La is wide enough to take in part of the neighbours' states, so its weight in the filled states and at the Fermi level can be too high.", "The f shell of La is empty in the free atom, so its count is mixed in from other states, and its weight in the filled states and at the Fermi level depends much on the projection.", "These states are calculated without spin–orbit coupling, which would split Te 5p."], "structure": {"cell": {"a": 7.882, "b": 13.653, "c": 7.883, "beta": 109.39}, "sites": [["La", "4i", 0.2342, 0, 0.7591], ["La", "8j", 0.236, 0.1576, 0.2365], ["Ge", "2a", 0, 0, 0], ["Te", "2d", 0, 0.5, 0.5], ["Te", "4g", 0, 0.3344, 0], ["Te", "4h", 0, 0.1729, 0.5]], "relaxed_in": "r²SCAN+rVV10", "starting_structure": "a calculated one from the Alexandria database"}, "values": {"filled_shells": {"La 5d": {"electrons_per_atom": 2.1, "centre_eV": null, "lower_mark_eV": null, "upper_mark_eV": -0.3}, "La 4f": {"electrons_per_atom": 0.2, "centre_eV": -2.08, "lower_mark_eV": -4.2, "upper_mark_eV": -0.1}, "Ge 4s": {"electrons_per_atom": 1.3, "centre_eV": -7.92, "lower_mark_eV": -8.0, "upper_mark_eV": -7.5}, "Ge 4p": {"electrons_per_atom": 3.0, "centre_eV": -1.7, "lower_mark_eV": -2.2, "upper_mark_eV": -1.5}, "Te 5s": {"electrons_per_atom": 1.6, "centre_eV": -12.12, "lower_mark_eV": -12.4, "upper_mark_eV": -11.9}, "Te 5p": {"electrons_per_atom": 4.4, "centre_eV": -3.86, "lower_mark_eV": -4.7, "upper_mark_eV": -3.1}}, "states_at_the_fermi_level_per_eV_per_atom": 0.52, "mean_states_per_eV_per_atom_in_ranges_from_the_fermi_level": {"−1.5 to 0 eV": 0.22, "−0.3 to 0 eV": 0.47, "0 to 0.3 eV": 0.57, "0 to 1.5 eV": 1.86}, "shares_at_the_fermi_level_percent": {"La 5d": 75, "La 4f": 13, "Te 5p": 5, "Ge 4p": 2, "the rest": 5}, "states_at_the_fermi_level_per_eV_per_atom_of_its_element": {"La 5d": 0.78, "La 4f": 0.14, "Ge 4s": 0.002, "Ge 4p": 0.097, "Te 5s": 0.003, "Te 5p": 0.064}}, "ground_state": {"method": "r²SCAN+rVV10", "program": "our DFT code", "energy_above_hull_meV_per_atom": 0, "magnetic_order": "none"}, "notes_on_the_results": {"notes": ["Part of La 5d lies far down, among the s bands, which pull its lower mark down to −8.0 eV, and can pull its centre too, which comes out at −2.87 eV, so neither is given as a value.", "Within 1.5 eV of the Fermi level the density of states, per eV and atom and averaged over about 0.1 eV, is highest (9.33) at the upper end of that range. Within 1.5 eV of the Fermi level it is lowest (0.013) at −1.35 eV."]}, "run_times": {"this_property": ["Our DFT code, r²SCAN+rVV10 single point with density of states (12 atoms, 180 k-points, 900-point k-mesh for the density of states): 81 s on 16 vCPUs (AMD EPYC)."]}}